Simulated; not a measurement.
{"material": "amorphous Si₇₀Sr₃₀ oxynitride with 67% N", "nominal_atomic_percent": {"N": 37.53, "O": 18.48, "Si": 30.79, "Sr": 13.2}, "how_its_cells_were_made": "The learned potential PET-MAD-S 1.6 cooled 6 melts of about 100 atoms (starting temperature 3800 to 4300 K) at 84 to 95 K/ps, with its pressure corrected to DFT's, to 45% of their starting temperature, and then to 300 K in a few ps. VASP, in r²SCAN+rVV10 without spin, then relaxed each glass's atoms and volume at 0 K. Springs kept the hot anions from pairing. So fast a quench leaves more disorder than a real glass has, and the composition may really crystallise or unmix.", "cell": "Number 5 of 6. One cell's values scatter about the glass's.", "atoms_in_the_cell": {"N": 38, "O": 18, "Si": 31, "Sr": 13}, "structure": {"method": "A learned potential's quench, last relaxed in r²SCAN+rVV10 by our DFT code.", "cubic_cell_side_angstrom": 11.287, "positions_angstrom": {"N": [[8.67, 2.9, 3.23], [0.72, 4.32, 8.31], [0.84, 0.4, 10.56], [4.8, 7.09, 10.43], [0.93, 3.36, 10.9], [11.0, 5.96, 10.62], [1.72, 3.08, 6.03], [6.3, 2.69, 5.04], [6.24, 4.95, 10.75], [2.1, 6.17, 10.06], [5.87, 2.21, 2.6], [1.23, 4.68, 4.07], [6.51, 2.79, 7.94], [9.08, 4.04, 8.4], [7.1, 6.6, 8.55], [2.9, 10.22, 0.17], [7.29, 10.95, 2.13], [4.65, 0.18, 9.03], [4.46, 5.35, 8.51], [5.95, 0.29, 6.54], [9.62, 9.47, 2.35], [4.01, 9.55, 5.67], [0.54, 10.58, 3.93], [8.43, 1.63, 6.82], [10.14, 0.82, 2.06], [8.19, 8.1, 6.48], [3.35, 5.44, 5.77], [10.4, 4.25, 5.94], [11.2, 2.1, 4.03], [9.16, 0.14, 4.48], [2.39, 1.97, 8.78], [5.53, 7.12, 6.31], [3.35, 7.53, 7.75], [9.93, 10.39, 6.92], [5.8, 9.13, 7.91], [6.53, 1.33, 0.03], [2.02, 0.92, 2.21], [3.76, 3.45, 3.93]], "O": [[8.63, 1.78, 9.68], [4.67, 0.11, 1.55], [8.75, 5.37, 1.44], [7.27, 10.95, 9.12], [8.13, 6.79, 3.59], [10.04, 8.74, 4.78], [2.16, 10.45, 8.63], [4.08, 5.37, 1.37], [8.83, 10.98, 11.19], [11.12, 2.12, 7.65], [11.05, 8.01, 7.02], [6.73, 4.7, 3.24], [3.12, 1.76, 0.03], [0.86, 8.8, 10.31], [6.32, 6.69, 1.61], [3.17, 0.54, 6.68], [1.01, 7.39, 1.24], [4.37, 0.73, 4.39]], "Si": [[5.84, 5.93, 9.41], [4.42, 11.18, 5.77], [0.31, 3.52, 4.95], [5.93, 10.83, 8.14], [7.06, 3.07, 3.49], [5.27, 5.94, 0.47], [7.67, 0.62, 10.42], [1.4, 2.81, 7.66], [3.13, 0.4, 1.06], [2.65, 4.11, 4.99], [6.18, 0.84, 1.62], [0.91, 7.15, 10.92], [0.68, 0.81, 3.15], [4.24, 6.1, 6.96], [6.67, 1.89, 6.5], [9.73, 8.74, 6.45], [10.48, 3.74, 7.56], [4.87, 2.23, 4.02], [10.22, 10.08, 3.84], [6.84, 7.8, 7.41], [0.85, 4.84, 9.98], [1.65, 1.89, 10.44], [9.61, 1.59, 3.51], [7.56, 5.87, 2.4], [8.14, 2.65, 8.29], [8.91, 10.86, 1.62], [1.74, 10.26, 10.24], [3.52, 6.66, 9.31], [4.53, 8.52, 6.88], [3.19, 0.48, 8.32], [9.2, 0.33, 6.14]], "Sr": [[1.41, 9.86, 6.23], [8.04, 5.29, 6.08], [5.21, 9.66, 10.92], [2.39, 3.66, 1.83], [4.63, 5.94, 3.67], [10.55, 6.62, 2.77], [0.8, 9.72, 1.54], [9.68, 3.04, 0.71], [4.97, 2.82, 9.89], [7.4, 9.09, 3.98], [8.67, 5.84, 10.23], [10.27, 11.27, 9.12], [1.04, 6.13, 6.63]]}}, "density": {"method": "The volume that VASP's r²SCAN+rVV10 gave after the learned potential's quench.", "known_error": "It was 4% from the measured density (root mean square) in 45 oxide glasses and dense films.", "g_per_cm3": 3.27}, "thermal_conductivity": {"method": "Calculated by the harmonic theory of Allen and Feldman, in r²SCAN+rVV10 without spin, by our plane-wave PAW DFT code. That relaxed the cell's atoms again at its volume, to 0.003 eV/Å, and found its force constants by perturbation theory, at 500 eV and Γ. They were interpolated to 4×4×4 wavevectors, with the long-ranged forces of the Born charges. A mode's diffusivity sums its couplings to the others by the heat flux, and we gave that sum's delta function a Gaussian's standard deviation of 1.5 meV, which is four spacings of the lower half of the modes. The modes have Bose–Einstein statistics, and the structure is frozen at every temperature. Anharmonicity, the long free paths of sound waves, any electrons' heat and a film's interfaces are left out.", "known_error": "It usually reads low, and it failed its check on films. For about 55 bulk oxide glasses at room temperature, it gave a median 0.8 of the measured value, and 0.65 to 1.1 for eight in ten. About a quarter of those were measured as diffusivities, which we multiplied by our own heat capacities. For 19 oxide and nitride films the median was 0.8 too, but that range was 0.5 to 1.6, and it predicted the changes between one laboratory's films no better than assuming none. In–Zn and In–Ga–Zn oxides read 0.45 to 0.75, and no oxide of Hf or Zr could be checked. Other temperatures are nearly unchecked, and the cold values can be much lower still, as Si₃N₄'s was at 100 K.", "cautions": ["Some of these results are doubtful; see the notes after them."], "at_300_k_w_per_m_k": 0.682, "along_x_y_and_z_at_300_k_w_per_m_k": [0.727, 0.64, 0.68], "by_temperature_w_per_m_k": {"100 K": 0.332, "150 K": 0.463, "200 K": 0.558, "250 K": 0.629, "300 K": 0.682, "400 K": 0.755, "500 K": 0.8, "600 K": 0.829}, "notes_on_the_results": {"cautions": ["In this cell, some interpolated modes away from Γ are imaginary, and are left out."]}}, "dielectric_response": {"method": "Perturbation theory in r²SCAN+rVV10 by our DFT code, on a shifted 2×2×2 mesh, with the ions' part from the harmonic modes at Γ. One soft mode can dominate that part in a cell.", "known_error": "These weren't themselves checked against measurements. In 356 oxide cells both constants were a median 2% above those of a method in VASP, whose static constant erred by about 25% against measured oxides. That one was 1.6 to 1.8 times too high for five of nine films with much La or Zr, and only 0.4 to 0.6 of the four highest measured constants, those of Nb₂O₅, SrTa₂O₆, LaLuO₃ and a bismuth borate.", "electronic_dielectric_constant": 3.36, "static_dielectric_constant": 11.3, "mean_born_charges_e": {"N": -2.29, "O": -1.98, "Si": 2.92, "Sr": 2.46}}, "run_times": ["r²SCAN+rVV10 relaxation, perturbation theory with a field and Allen–Feldman sums in our DFT code (100 atoms): 627 s on 16 vCPUs (AMD EPYC)."]}